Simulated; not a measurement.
{"formula": "C14H19NO5", "space_group": "P1", "property": "band gap under pressure", "method": {"name": "r²SCAN+rVV10, from cells of slightly less and more volume with the shape and atoms relaxed, at 0 K", "program": "dft", "known_error": "In our tests of r²SCAN on nine mostly stiff crystals without moments, the gap's dE/d ln V was on average 1.0 eV from the measured one and its dE/dP 7 meV per GPa, though a soft crystal's error per GPa can be many times that."}, "notes": ["Its molecules, chains or layers are only weakly bound to one another, so the modulus, and any slope per GPa, is rough.", "The remaining notes are on the crystal's structure and ground state.", "In a crystal of molecules, the gap in r²SCAN+rVV10 was typically 35 to 45% narrower than by G₀W₀ in our tests."], "caution": "Some of these results are doubtful; see the notes after them.", "structure": {"cell": {"a": 7.032, "b": 7.26, "c": 8.019, "alpha": 103.62, "beta": 116.98, "gamma": 97.4}, "sites": [["C", "1a", 0, 0, 0], ["C", "1a", 0.0095, 0.7463, 0.3825], ["C", "1a", 0.1147, 0.5617, 0.919], ["C", "1a", 0.127, 0.0521, 0.8998], ["C", "1a", 0.2127, 0.8416, 0.2082], ["C", "1a", 0.2327, 0.7936, 0.3912], ["C", "1a", 0.3286, 0.6169, 0.4066], ["C", "1a", 0.3947, 0.9739, 0.5731], ["C", "1a", 0.6775, 0.7446, 0.9495], ["C", "1a", 0.7144, 0.2547, 0.3996], ["C", "1a", 0.744, 0.3779, 0.5802], ["C", "1a", 0.8702, 0.784, 0.911], ["C", "1a", 0.9214, 0.2527, 0.4314], ["C", "1a", 0.968, 0.4434, 0.7105], ["H", "1a", 0.0117, 0.04, 0.747], ["H", "1a", 0.0352, 0.7197, 0.5189], ["H", "1a", 0.2171, 0.4832, 0.2817], ["H", "1a", 0.2317, 0.2032, 0.9774], ["H", "1a", 0.2322, 0.9543, 0.897], ["H", "1a", 0.3321, 0.1037, 0.57], ["H", "1a", 0.3528, 0.5893, 0.5421], ["H", "1a", 0.3728, 0.8565, 0.2136], ["H", "1a", 0.4216, 0.9449, 0.7084], ["H", "1a", 0.4868, 0.6427, 0.4094], ["H", "1a", 0.4685, 0.5351, 0.932], ["H", "1a", 0.5552, 1.0091, 0.5808], ["H", "1a", 0.5602, 0.1769, 0.264], ["H", "1a", 0.6161, 0.4076, 0.6127], ["H", "1a", 0.8038, 0.7264, 0.7511], ["H", "1a", 0.8929, 0.0958, 1.0022], ["H", "1a", 0.8948, 0.6131, 0.2587], ["H", "1a", 0.9836, 0.1808, 0.3405], ["H", "1a", 0.932, 0.867, 0.3696], ["O", "1a", 0.0771, 0.3644, 0.6194], ["O", "1a", 0.145, 0.0174, 0.2028], ["O", "1a", 0.3031, 0.5404, 1.0117], ["O", "1a", 0.5929, 0.5541, 0.9017], ["O", "1a", 0.6088, 0.8742, 1.0105], ["N", "1a", 0.0439, 0.6936, 1.0124]], "relaxed_in": "r²SCAN+rVV10", "starting_structure": "a measured one from the Crystallography Open Database"}, "values": {"gap_slope_with_pressure_meV_per_GPa": -30.8, "gap_slope_with_log_volume_eV": 0.35, "least_direct_gap_slope_with_log_volume_eV": 0.21, "hydrostatic_bulk_modulus_GPa": 11.3}, "ground_state": {"method": "r²SCAN+rVV10", "program": "dft", "energy_above_hull_meV_per_atom": 184, "band_gap_eV": 3.74, "magnetic_order": "none"}, "notes_on_the_results": {"notes": ["With 2% less and more volume (steps of 0.02 in ln V), and the shape and atoms relaxed, the pressure changes by +0.24 and −0.21 GPa, which is a bulk modulus of 11.3 GPa. Each 1% of volume changes a by 0.18%, b by 0.43% and c by 0.23%, and the angles too.", "The r²SCAN+rVV10 gap changes by −7 meV when squeezed and by +7 meV when stretched, so dE/d ln V is 0.35 eV and dE/dP is −30.8 meV per GPa.", "The least direct gap changes by −4 meV when squeezed and by +4 meV when stretched, so its dE/d ln V is 0.21 eV and its dE/dP is −19.0 meV per GPa.", "A slope of under 1 eV in the volume is within the method's error, so even its sign is unsure.", "The remaining notes are on the crystal's structure and ground state.", "Its volume ends 8% smaller than in the measured structure from which it began. The calculation leaves out thermal and zero-point expansion."]}, "run_times": {"this_property": ["r²SCAN+rVV10 relaxation in a fixed cell, 11 runs (39 atoms, 150 k-points): from 36 s (1 step) to 2.9 min (11 steps) on 16 vCPUs, summing to 18 min.", "r²SCAN+rVV10 single point with band energies, 3 runs (39 atoms, 36 k-points, bands at 78 k-points): 19 to 21 s each on 16 vCPUs (Intel Xeon), summing to 61 s.", "Together these used 5.0 vCPU-hours."]}}